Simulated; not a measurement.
{"formula": "BeI2", "space_group": "I4_1/acd", "property": "relaxed structure and ground state", "method": {"name": "rev-vdW-DF2", "program": "VASP 6.6.1", "in_general": "The crystal is relaxed with density functional theory in VASP, a plane-wave PAW code, using rev-vdW-DF2, a nonlocal van der Waals functional, with spin. DFT starts from a learned potential's guess (PET-MAD or PET-OMat) where that lies near the starting structure, and from the starting structure too where the guess goes far. A few collinear magnetic orders are tried wherever a moment survives, and the relaxation keeps the starting symmetry unless such an order lowers it. All this is at 0 K, for perfectly ordered crystals, without zero-point energy, spin–orbit coupling or a Hubbard U. VASP gives the energies, forces and stresses, and our own optimiser moves the atoms and the cell, with the stress corrected for the finite cutoff.", "caveats": ["Spin–orbit coupling, which is left out, may narrow this gap. In our tests on 207 iodides, pooled over methods from PBE and r²SCAN to hybrids and G₀W₀, it took 0.2 eV off the gap in the median, and up to 0.5."]}, "structure": {"origin_choice": 2, "cell": {"a": 12.072, "c": 21.503}, "sites": [["Be", "32g", 0.0981, 0.1257, 0.312], ["I", "16d", 0, 0.25, 0.0069], ["I", "16e", 0.2112, 0, 0.25], ["I", "32g", 0.0245, 0.0168, 0.8758]], "relaxed_in": "rev-vdW-DF2", "starting_structure": "a measured one from the Crystallography Open Database", "before_relaxation": {"space_group": "I4_1/acd", "origin_choice": 2, "cell": {"a": 12.19, "c": 21.325}, "sites": [["Be", "32g", 0.094, 0.127, 0.3118], ["I", "16d", 0, 0.25, 0.0073], ["I", "16e", 0.2057, 0, 0.25], ["I", "32g", 0.0277, 0.0202, 0.8757]]}}, "values": {"volume_Å3_per_atom": 32.64, "density_g_per_cm3": 4.46, "formation_energy_eV_per_atom": -0.566, "band_gap_eV": 3.84, "least_direct_gap_eV": 3.84, "magnetic_order": "none"}, "measured": ["Measured at an unlisted temperature: a = 12.190 Å and c = 21.325 Å (Zhurnal Neorganicheskoi Khimii 45, 1619, 2000; COD 1526855). The relaxed volume is 1.1% smaller. In the measured cell, the relaxed fractional coordinates put every atom within 0.07 Å of its measured place."], "notes_on_the_results": {"notes": ["Relaxed BeI₂: space group I4_1/acd, 48 atoms in the primitive cell, 32.64 Å³ per atom, 4.46 g/cm³", "Neighbours: Be has 4 I at 2.41 to 2.44 Å [BeI₄ tetrahedron, angles 104 to 113°]. I1 has 2 Be at 2.42 Å (105° apart). I2 has 2 Be at 2.44 Å (112° apart). I3 has 2 Be at 2.41 and 2.43 Å (105° apart). The shortest Be–Be distance is 3.82 Å.", "Formation energy: −0.566 eV per atom, from hcp Be (space group P6_3/mmc) and solid I₂ (space group Cmce).", "Magnetism: no moments survive from a start with parallel spins.", "Band gap (rev-vdW-DF2): 3.84 eV, direct, at Γ. Spin–orbit coupling, which is left out, may narrow this gap. In our tests on 207 iodides, pooled over methods from PBE and r²SCAN to hybrids and G₀W₀, it took 0.2 eV off the gap in the median, and up to 0.5."]}, "run_times": {"this_calculation": ["The learned potential PET-MAD, first guess at the structure, which DFT may not use (48 atoms): 15 s on 4 vCPUs (AMD EPYC).", "VASP, rev-vdW-DF2 single point, 2 runs (48 atoms): 3.5 min (16 k-points) and 4.6 min (9 k-points, spin-polarised, light settings) on 32 vCPUs (AMD EPYC).", "The learned potential PET-OMat, finite-difference Hessian to precondition DFT's relaxation (48 atoms): 13 s on 4 vCPUs (AMD EPYC).", "VASP, rev-vdW-DF2 relaxation (48 atoms, 9 k-points, 5 steps): 15 min on 32 vCPUs (AMD EPYC).", "VASP, rev-vdW-DF2 single point with band energies (48 atoms, 2×2×2 k-mesh, bands at 19 k-points): 9.9 min on 32 vCPUs (AMD EPYC).", "Together these used 17 vCPU-hours."]}}